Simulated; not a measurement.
{"material": "amorphous Ge₂₆Te₆₇Se₇", "family": "infrared chalcogenide glasses", "design": {"base": "Te", "second": "Ge", "second_percent": 26, "third": "Se", "third_percent": 7, "fourth": null, "fourth_percent": 0}, "nominal_atomic_percent": {"Ge": 26.0, "Se": 7.0, "Te": 67.0}, "method": "One cell of this glass, which learned potentials quenched from the melt and DFT then relaxed. One cell's values scatter about the glass's. The melts were cooled under a load, which was chosen to bring six trial glasses near their measured densities. So fast a quench leaves more disorder than a real glass has, and the composition may really crystallise or unmix. VASP then calculated the cells in r²SCAN+rVV10 at one k-point, without spin. A learned potential proposes how the ions follow a strain or a field, and directions in which it slides are pinned. That can leave one cell's modulus a fifth too high. The moduli are Voigt's averages, an upper bound. Neighbours are counted within 0.4 Å of the sum of their covalent radii but not across four-membered rings, and their means are over the atoms. The mean bond length averages each kind of bond's median. The formation energy is from the elements' crystals and molecules, with no correction. The electrons' responses are plain r²SCAN's. The spectrum is of independent electrons on a finer mesh, with the empty bands raised by HSE06's shift. Tauc's line is fitted where α is 100,000 to 400,000 per cm. The index is at 1550 nm, from that spectrum alone. The index leaves out the defects' absorption, below the Tauc gap or under 0.25 eV in r²SCAN. A nearly gapless cell's index can be a fifth from the others'.", "check_against_measurements": {"summary": "Against measurements on chalcogenide films and glasses, this method's mean error, and its root-mean-square error in a change, were: density 3% low and 4% (32 cases, and 1 with no value); Young's modulus 14% low and 20% (32 cases); index 7% high and 11% (18 cases); dielectric constant κ 4% high and 24% (8 cases, and 2 with no value); Tauc gap 22% low and 29% (27 cases). Over amorphous materials of all sorts, they were 1% high and 2% for 50 bond lengths, and 1% high and 13% for 53 coordination numbers. Between like materials the Tauc gap did no better than predicting no change. There were too few cases to judge dielectric constant κ. No formation energy or thermal conductivity was compared.", "properties": {"density": {"bar": "met", "least_change_taken_as_resolved": "10%"}, "Young's modulus": {"bar": "missed, with an error in a change of 20%, against a bar of 13% and 44% for predicting no change", "least_change_taken_as_resolved": "22%"}, "refractive index": {"bar": "missed, with an error in a change of 11%, against a bar of 3.5% and 22% for predicting no change", "least_change_taken_as_resolved": "13%"}, "mean bond length": {"bar": "missed, with an error in a change of 2.7% among films, against a bar of 2% and 22% for predicting no change", "least_change_taken_as_resolved": "4%"}, "mean coordination number": {"bar": "missed, with an error in a change of 13% (15% among films), against a bar of 10% and 69% for predicting no change", "least_change_taken_as_resolved": "17%"}}, "failed": {"Tauc gap, between like materials": "an error in a change of 29%, against a bar of 9% and 24% for predicting no change"}}, "atoms_in_the_cell": {"Ge": 26, "Se": 7, "Te": 67}, "density_g_per_cm3": 5.423, "youngs_modulus_gpa": 20.169, "mean_coordination": 2.56, "mean_bond_length_angstrom": 2.668, "formation_energy_ev_per_atom": 0.033, "bulk_modulus_gpa": 17.365, "shear_modulus_gpa": 7.719, "failures": [], "structure_from_the_learned_potential": {"cubic_cell_side_angstrom": 14.964, "positions_angstrom": {"Ge": [[14.85, 10.33, 9.645], [10.731, 9.905, 10.963], [13.998, 10.621, 13.264], [12.329, 3.893, 7.727], [3.082, 12.257, 10.408], [4.399, 6.89, 9.408], [9.88, 2.333, 5.278], [10.793, 5.887, 4.831], [3.733, 1.55, 5.484], [8.769, 13.119, 3.042], [1.53, 2.146, 13.852], [4.791, 4.957, 12.895], [12.135, 14.798, 2.913], [5.266, 13.361, 8.283], [8.338, 8.465, 5.392], [10.217, 7.205, 8.341], [7.52, 6.515, 11.073], [3.662, 3.003, 1.921], [9.22, 11.956, 14.318], [6.372, 13.383, 12.062], [1.394, 5.782, 11.79], [14.896, 7.953, 0.149], [1.557, 13.138, 6.916], [10.7, 5.925, 0.898], [11.55, 3.054, 2.664], [0.099, 1.408, 6.728]], "Se": [[1.208, 9.569, 13.996], [0.752, 12.111, 10.998], [2.961, 1.176, 3.27], [13.492, 1.605, 2.187], [3.787, 11.084, 8.517], [0.32, 14.577, 5.273], [3.586, 14.505, 9.774]], "Te": [[12.502, 6.469, 7.265], [7.713, 3.501, 2.039], [1.778, 8.701, 8.819], [5.908, 0.953, 11.234], [9.63, 12.915, 5.525], [4.685, 6.192, 6.669], [7.294, 6.259, 13.664], [11.526, 0.117, 5.526], [6.485, 8.563, 9.917], [14.416, 5.853, 13.576], [4.567, 5.179, 2.958], [3.584, 6.363, 0.497], [6.24, 13.751, 3.032], [2.23, 2.874, 7.118], [13.298, 8.872, 11.166], [1.523, 11.245, 4.957], [5.406, 12.329, 0.835], [0.798, 6.33, 4.512], [5.257, 10.337, 4.733], [12.759, 5.5, 2.538], [13.424, 3.067, 5.507], [3.73, 10.263, 1.785], [6.909, 0.904, 8.398], [7.59, 0.739, 5.5], [11.63, 12.753, 13.585], [8.111, 2.622, 12.12], [8.102, 10.066, 13.008], [5.912, 4.675, 10.11], [6.667, 8.274, 3.422], [5.278, 2.227, 0.021], [7.771, 14.116, 14.134], [9.976, 2.868, 7.971], [9.093, 14.29, 9.385], [7.406, 10.548, 6.63], [0.433, 8.429, 2.804], [13.968, 10.276, 5.64], [12.544, 9.219, 0.302], [12.097, 3.472, 12.939], [10.145, 3.369, 0.219], [3.294, 0.292, 14.366], [5.389, 8.518, 0.206], [14.052, 0.633, 9.014], [13.918, 3.282, 9.717], [0.636, 13.083, 1.913], [11.539, 12.535, 10.825], [0.57, 6.236, 9.347], [12.951, 12.416, 2.204], [0.639, 13.398, 14.099], [7.629, 12.101, 10.164], [10.093, 6.164, 10.693], [10.056, 8.043, 14.267], [10.731, 8.56, 4.372], [8.376, 6.233, 6.77], [3.441, 7.309, 12.25], [3.087, 7.882, 5.334], [2.326, 3.317, 11.643], [1.415, 3.835, 0.869], [14.241, 0.84, 13.483], [9.458, 10.982, 1.779], [10.447, 9.78, 8.262], [4.417, 11.713, 12.592], [8.734, 5.978, 2.725], [9.785, 0.232, 1.866], [13.619, 11.836, 7.871], [5.897, 3.015, 5.579], [10.601, 1.404, 11.846], [4.063, 13.927, 5.897]]}}, "structure_relaxed_by_dft": {"cubic_cell_side_angstrom": 14.986, "positions_angstrom": {"Ge": [[14.716, 10.301, 9.595], [10.608, 10.074, 10.941], [14.118, 10.571, 13.246], [12.306, 4.064, 7.617], [3.077, 12.145, 10.409], [4.707, 6.715, 9.616], [9.965, 2.147, 4.926], [10.612, 6.114, 4.703], [3.626, 1.521, 5.725], [8.822, 13.02, 3.104], [1.518, 2.271, 14.06], [5.092, 4.404, 13.478], [12.263, 14.757, 2.947], [5.282, 13.133, 8.174], [8.179, 8.616, 5.173], [10.15, 7.291, 8.199], [7.711, 6.287, 11.101], [3.369, 3.318, 2.289], [9.141, 12.017, 14.312], [6.29, 13.507, 12.189], [1.426, 5.818, 11.656], [0.046, 7.825, 0.069], [1.57, 13.08, 6.918], [10.71, 5.805, 1.021], [11.97, 3.176, 3.031], [0.091, 1.432, 6.97]], "Se": [[1.319, 9.394, 13.823], [0.72, 12.002, 10.997], [2.317, 1.741, 3.725], [13.692, 1.528, 2.309], [3.84, 10.864, 8.614], [0.326, 14.673, 5.429], [3.557, 14.353, 9.604]], "Te": [[12.445, 6.638, 7.094], [8.03, 3.528, 2.703], [1.412, 8.592, 8.598], [5.667, 0.897, 11.144], [9.671, 12.836, 5.617], [4.406, 6.179, 6.996], [7.765, 6.029, 13.747], [11.681, 14.877, 5.555], [6.672, 8.418, 10.022], [14.459, 5.831, 13.435], [4.447, 5.632, 2.806], [3.882, 6.296, 0.156], [6.253, 13.544, 3.111], [2.306, 2.624, 7.679], [13.154, 8.918, 11.187], [1.472, 11.373, 4.772], [5.656, 12.267, 0.758], [0.684, 6.347, 4.497], [5.025, 10.351, 5.271], [12.87, 5.784, 2.474], [13.78, 3.314, 5.608], [4.095, 10.034, 1.367], [6.836, 0.817, 8.347], [7.597, 0.623, 5.491], [11.622, 12.601, 13.57], [7.82, 2.56, 12.188], [7.827, 10.148, 13.073], [6.1, 4.497, 10.028], [6.32, 8.967, 3.227], [5.153, 2.404, 0.482], [7.815, 14.314, 14.161], [9.94, 3.062, 7.558], [9.049, 14.349, 9.398], [7.437, 10.543, 6.827], [1.036, 8.263, 2.508], [14.006, 10.309, 5.552], [12.74, 9.152, 0.34], [11.69, 3.564, 12.963], [10.349, 3.212, 0.495], [3.292, 0.408, 14.568], [6.094, 8.346, 14.644], [13.668, 0.733, 9.05], [13.632, 3.386, 9.826], [0.761, 13.105, 1.86], [11.581, 12.628, 10.796], [0.386, 6.08, 9.221], [13.115, 12.406, 2.149], [0.724, 13.608, 14.039], [7.603, 12.196, 10.34], [10.255, 6.082, 10.484], [10.609, 7.649, 14.154], [10.689, 8.818, 4.439], [8.309, 6.347, 6.561], [3.335, 7.606, 11.77], [2.947, 7.945, 5.527], [2.675, 3.481, 11.976], [1.141, 3.904, 1.05], [14.316, 0.956, 13.471], [9.577, 10.976, 1.696], [10.37, 9.885, 8.21], [4.191, 11.994, 12.753], [8.572, 6.196, 2.559], [9.843, 0.145, 1.966], [13.577, 11.832, 7.749], [5.857, 2.834, 5.252], [10.378, 1.46, 11.724], [4.001, 13.896, 5.763]]}}, "run_times": ["melt and quench on a learned NEP in LAMMPS, and an anneal on PET-MAD-S 1.6, 6 runs (100 atoms): 643 to 1,117 s each on 4 vCPUs (AMD EPYC, Intel Xeon).", "r²SCAN+rVV10 relaxation in VASP, 6 runs (100 atoms): 494 to 1,484 s each on 16 vCPUs (AMD EPYC, Intel Xeon).", "r²SCAN response to a field in VASP, 3 runs (100 atoms): 1,727 to 3,842 s each on 16 vCPUs (Intel Xeon).", "r²SCAN+rVV10 elastic constants in VASP, 6 runs (100 atoms): 860 to 1,479 s each on 16 vCPUs (AMD EPYC, Intel Xeon).", "HSE06 levels in VASP, 4 runs (100 atoms): 241 to 479 s each on 16 vCPUs (AMD EPYC).", "r²SCAN optical spectrum in VASP, 4 runs (100 atoms): 521 to 774 s each on 16 vCPUs (AMD EPYC).", "r²SCAN response to a field in VASP, with no result: 124 s on 16 vCPUs (AMD EPYC).", "r²SCAN+rVV10 force constants in VASP, 2 runs (100 atoms): 530 to 587 s each on 16 vCPUs (AMD EPYC, Intel Xeon)."]}